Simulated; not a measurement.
{"material": "P4₂/mnm MoO₂(100) on Fd-3m NdPt₂(111)", "family": "joints between two conductors", "design": {"substrate": "NdPt2", "film": "MoO2 P4_2/mnm", "fit": 1}, "method": "One abrupt interface between two stoichiometric slabs in vacuum, at 0 K, with the film strained to the substrate. Indices are on the axes of each space group's standard setting. Each crystal was relaxed beforehand in r²SCAN+rVV10 in VASP. The learned potential PET-MAD ranked its faces and endings, and with D3 chose the arrangement, and but for magnetic metals and some other magnets set the film's thinning and inner displacements and each slab's far face, which DFT holds as they are. r²SCAN+rVV10 in our DFT code (PAW, 480 eV, dipole correction) relaxed up to 6 Å on each side of the interface, and the same atoms of each slab alone, for up to three pairs of endings. The values are those of the pair with the highest work of separation less the cost of its two cuts, which is the potential's less what the bare slabs gain in DFT.", "check_against_measurements": {"summary": "The works were compared with published values for 30 pairs. The 6 pairs of solid elements, whose values rest on estimated surface energies, were 0.27 J/m² off (root mean square), but the 24 of a metal on a carbide, nitride or boride, mostly measured as liquid drops and then raised by 28% (the median by which the solid metals' calculated surface energies exceed their liquids' measured surface tensions), were 1.3 J/m² too high on average, and their differences hardly beat predicting none (1.15 against 1.26 J/m²). The work functions of 41 faces, nearly all of elements, were 0.31 eV off, and 0.11 eV too low on average. Works between other compounds, and the distance, are unchecked. About a fifth of the library was added after this comparison: most of its magnets, ordered alloys and semimetals, every crystal of over 24 atoms, and those with Pr, Nd or a noble gas.", "properties": {"work of separation": {"bar": "missed, with an error in a change of 1.18 J/m², against a bar of 0.45 and 1.44 for predicting no change", "least_change_taken_as_resolved": "1.45 J/m²"}, "contact potential": {"bar": "missed, with an error in a change of 0.41 eV, against a bar of 0.30 and 0.82 for predicting no change", "least_change_taken_as_resolved": "0.45 eV"}}}, "warnings": ["MoO₂ is taken to have no magnetic order, and so has no spin here, whether or not r²SCAN would give it a moment.", "The 4f electrons of Nd are held in the core, as for a trivalent atom, by pslibrary's PAW files with an added f projector that was set by agreement with VASP.", "Nothing tests how far the two crystals would react in time, or whether this interface could be grown. Other faces, endings or oxygen contents can give very different values."], "substrate": {"formula": "NdPt2", "space_group": "Fd-3m", "lattice_lengths_A": [7.74, 7.74, 7.74], "face": "(111)", "cells_in_the_ending": 1, "outer_planes_before_relaxing": "Nd, Pt at 0.6 Å, Nd at 1.1 Å, Pt₃ at 2.8 Å", "on_the_relaxed_bare_face": "each element's outermost atom lies at a depth of 0.0 Å for Nd and 0.5 Å for Pt", "bare_work_function_eV": 3.68}, "film": {"formula": "MoO2", "space_group": "P4_2/mnm", "lattice_lengths_A": [4.912, 4.912, 2.706], "face": "(100)", "cells_in_the_ending": 1, "outer_planes_before_relaxing": "O, Mo at 1.1 Å, O at 2.1 Å, O at 2.5 Å", "on_the_relaxed_bare_face": "each element's outermost atom lies at a depth of 0.0 Å for O and 1.3 Å for Mo", "note": "The lattice lengths are the unstrained crystal's, and the bare levels the strained film's.", "bare_work_function_eV": 6.21}, "fit": "2 cells of MoO₂(100) on 1 of NdPt₂(111), with [001] along [10-1], in 25.9 Å² and 48 atoms; the film is strained by +1.1% and −3.5% in the plane and +1.7% along its normal", "values": {"work_of_separation_J_per_m2": 2.93, "shortest_distance_across_A": 2.27, "contact_potential_eV": 2.53}, "standard_errors": {}, "definitions": {"work_of_separation_J_per_m2": "The energy to part the interface into two relaxed slabs, with the film still strained.", "shortest_distance_across_A": "The shortest distance between an atom of the substrate and one of the film.", "contact_potential_eV": "The film's work function less the substrate's, on the bare faces that join."}, "search": ["the learned potential PET-MAD, with D3's dispersion, relaxed 48 placings of 3 pairs of endings, and has a work of separation of 2.91 J/m² for this one", "NdPt₂ ends, before relaxing and in one cell of its face, in Nd, Pt at 0.6 Å, Nd at 1.1 Å, Pt₃ at 2.8 Å", "MoO₂ ends, before relaxing and in one cell of its face, in O, Mo at 1.1 Å, O at 2.1 Å, O at 2.5 Å", "the potential has no spin, and was given La in place of Nd"], "other_endings": ["in the same DFT with NdPt₂ ending in Pt, Nd at 0.6 Å, Pt₃ at 2.2 Å, which ranks 0.30 J/m² behind: contact potential +2.20 eV and work of separation 2.48 J/m², with a bare work function of 4.01 eV for NdPt₂ and O–Pt nearest across (its joined cell's furthest atom, of O, moved 0.92 Å)", "in the same DFT with NdPt₂ ending in Nd, Pt₃ at 1.7 Å, which ranks 0.84 J/m² behind: contact potential +3.69 eV and work of separation 1.95 J/m², with a bare work function of 2.52 eV for NdPt₂ and O–Nd nearest across (its joined cell's furthest atom, of O, moved 0.40 Å)"], "bonding": "shortest distance across 2.27 Å (O–Nd, the film's atom first); contacts within 1.17 times their covalent radii and 0.7 Å of both atoms' shortest: O–Nd 15.4 per nm² at 2.27–2.50 Å, Mo–Pt 3.9 per nm² at 2.56 Å", "structure": {"cell_A": [[5.473, 0.0, 0.0], [-2.736, 4.74, 0.0], [0.0, 0.0, 38.4]], "symbols": "Pt Pt Pt Nd Pt Nd Pt Pt Pt Nd Pt Nd Pt Pt Pt Nd Pt Nd O Mo O O Mo O O Mo O O Mo O O Mo O O Mo O O Mo O O Mo O O Mo O O Mo O", "substrate_atoms": 18, "positions_from_the_learned_potential_A": [[1.39, 2.36, 6.69], [4.09, 2.36, 6.69], [2.74, 0.03, 6.69], [5.47, 0.0, 7.78], [-0.0, 3.16, 8.89], [2.73, 1.58, 9.38], [-1.37, 3.95, 11.11], [1.37, 3.95, 11.11], [-0.0, 1.58, 11.11], [2.74, 1.58, 12.78], [-2.72, 4.73, 13.34], [-0.01, 3.17, 13.96], [4.05, 0.85, 15.51], [1.31, 0.84, 15.66], [2.68, 3.23, 15.67], [-0.06, 3.3, 17.42], [2.85, 1.53, 17.84], [-0.05, 0.22, 18.68], [1.45, 2.19, 31.71], [2.82, 2.37, 30.39], [-1.29, 3.51, 29.51], [2.82, 1.07, 29.06], [1.45, 0.03, 27.92], [0.08, 3.69, 26.91], [1.45, 1.33, 26.53], [2.82, 2.38, 25.45], [-1.33, 3.5, 24.46], [2.83, 1.06, 23.89], [1.3, 0.01, 22.97], [0.04, 3.67, 22.15], [1.46, 1.24, 21.24], [3.01, 2.22, 20.32], [-1.18, 3.72, 19.61], [4.18, 2.19, 31.71], [0.08, 2.37, 30.39], [1.45, 3.51, 29.51], [0.08, 1.07, 29.06], [4.18, 0.03, 27.92], [2.82, 3.69, 26.91], [4.18, 1.33, 26.53], [0.08, 2.38, 25.45], [1.48, 3.48, 24.46], [0.06, 1.17, 23.97], [1.6, 4.69, 23.0], [2.84, 3.53, 21.93], [4.27, 0.99, 21.23], [-0.05, 2.52, 20.7], [1.33, 3.27, 19.49]], "relaxed_positions_A": [[1.39, 2.36, 6.69], [4.09, 2.36, 6.69], [2.74, 0.03, 6.69], [5.47, 0.0, 7.78], [-0.0, 3.16, 8.89], [2.73, 1.58, 9.38], [-1.37, 3.95, 11.11], [1.37, 3.95, 11.11], [0.0, 1.58, 11.11], [2.74, 1.58, 12.78], [-2.71, 4.71, 13.31], [-0.01, 3.17, 13.9], [4.05, 0.85, 15.44], [1.32, 0.83, 15.57], [2.67, 3.22, 15.61], [-0.07, 3.26, 17.34], [2.83, 1.49, 17.76], [-0.04, 0.1, 18.34], [1.44, 2.19, 31.62], [2.81, 2.37, 30.3], [-1.29, 3.51, 29.43], [2.81, 1.08, 28.97], [1.44, 0.03, 27.83], [0.08, 3.69, 26.83], [1.44, 1.34, 26.45], [2.81, 2.38, 25.37], [-1.33, 3.49, 24.36], [2.82, 1.04, 23.83], [1.3, 0.01, 22.86], [0.03, 3.66, 22.04], [1.49, 1.24, 21.18], [3.13, 2.2, 20.2], [-1.17, 3.71, 19.49], [4.18, 2.19, 31.62], [0.08, 2.37, 30.3], [1.45, 3.51, 29.43], [0.08, 1.08, 28.97], [4.18, 0.03, 27.83], [2.81, 3.69, 26.83], [4.18, 1.34, 26.45], [0.08, 2.38, 25.37], [1.47, 3.46, 24.37], [0.06, 1.15, 23.9], [1.62, 4.69, 22.89], [2.84, 3.51, 21.82], [4.3, 1.09, 21.28], [0.05, 2.52, 20.6], [1.39, 3.21, 19.37]], "largest_force_eV_per_A": 0.074}, "run_times": ["structure search with the learned potential PET-MAD and D3 (48 atoms): 168 s on 16 vCPUs (AMD EPYC).", "r²SCAN+rVV10 relaxation of a slab in our DFT code, 5 runs (18 to 48 atoms): 29 to 207 s each on 16 vCPUs (AMD EPYC, Intel Xeon).", "r²SCAN+rVV10 single point of a slab in our DFT code, 5 runs (18 to 48 atoms): 45 to 215 s each on 16 vCPUs (AMD EPYC, Intel Xeon).", "r²SCAN+rVV10 relaxation of a slab in our DFT code, 2 runs (18 atoms): 150 to 162 s each on 16 vCPUs (Intel Xeon).", "r²SCAN+rVV10 single point of a slab in our DFT code, 2 runs (18 atoms): 143 to 149 s each on 16 vCPUs (Intel Xeon)."]}